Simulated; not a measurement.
{"material": "amorphous Lu₀.₆Sr₀.₄O₀.₇₉N₀.₃₄ on GaN", "family": "amorphous insulators on GaN and silicon carbide", "design": {"channel": "GaN", "host": "Lu", "guest": "Sr", "share": 0.4, "nitrogen": 0.3}, "what": "one periodic stack of amorphous Lu₀.₆Sr₀.₄O₀.₇₉N₀.₃₄ and GaN(0001), with two interfaces", "formula": "Ga120Lu30Sr20H18N140O44", "method": "Quenched from the melt with the learned potential PET-MAD, and partly relaxed in r²SCAN with the channel's inner planes held. The barriers use this stack's line-up, HSE06 edges for the channel, and dielectric-dependent PBE0 edges for the vibrating glass. The channel is two mirrored halves, whose backs are capped with hydrogen and face each other across a gap.", "check_against_measurements": {"summary": "Barriers for holes were compared with 18 photoemission values from three groups, mostly of simple oxides on GaN. A change of insulator within one group's values was 0.63 eV off, against 1.03 eV for predicting no change, but among the metal oxides alone it was hardly better than predicting no change. Barriers for electrons failed the same check (1.6 eV off, no better than no change), and oxynitrides, the interface's own dipole and the other properties are unchecked.", "properties": {"barrier for holes": {"bar": "missed, with an error in a change of 0.63 eV, where 0.5 was allowed and predicting no change gives 1.03", "least_change_taken_as_resolved": "0.65 eV"}}, "failed": {"barrier for electrons": "an error in a change of 1.63 eV, against a bar of 0.50 and 1.60 for predicting no change"}}, "known_limit": "Against 12 measured cases on GaN and SiC, ten of this method's conduction edges were within about 0.8 eV, as often high as low. MgO's was about 3 eV too low, and that of an oxide of Al and Ti 1.5 eV too high. So a change in the barrier for electrons between insulators was no better than predicting none.", "caveats": ["By our own rule, a cell is partly crystallised if its cations' strongest Bragg peak is over half a perfect crystal's. Glassy ones have 0.15 to 0.4 of it, and some lie between.", "The hybrid's gaps of these glasses can miss those of real films by about 2 eV either way. Silica's is 9.9 eV against a measured 8.9 (Afanas'ev and Stesmans, 2000), and MgO's barriers on GaN are 2.3 eV for holes and 0.1 for electrons, against a measured 1.2 and 2.8 (Supardan and colleagues, 2019)."], "caution": "Some of these results are doubtful; see the notes after them.", "quench_ps": 13.8, "partly_crystallised": false, "strongest_bragg_peak_of_the_cations": 0.437, "barriers_ev": {"electrons": 0.579, "holes": -0.704}, "r2scan_gap_at_one_k_point_ev": 0.025, "largest_force_left_ev_angstrom": 0.201, "structure_from_learned_potential": {"lattice_angstrom": [[9.567, 5.524, 0.0], [-9.567, 5.524, 0.0], [0.0, 0.0, 51.736]], "sites_fractional": [["Ga", 0.9984, 0.4971, 0.5328], ["Ga", 0.169, 0.846, 0.5429], ["Ga", 0.9845, 0.0021, 0.5439], ["Ga", 0.1862, 0.3397, 0.5432], ["Ga", 0.3259, 0.6717, 0.5423], ["Ga", 0.3325, 0.1685, 0.5349], ["Ga", 0.5078, 0.5252, 0.5438], ["Ga", 0.6502, 0.811, 0.5424], ["Ga", 0.5088, 0.0036, 0.5461], ["Ga", 0.6526, 0.3359, 0.5432], ["Ga", 0.8412, 0.6709, 0.542], ["Ga", 0.8294, 0.181, 0.5447], ["N", 0.1606, 0.6735, 0.5294], ["N", 0.3413, 0.0047, 0.5301], ["N", 0.1605, 0.1639, 0.5304], ["N", 0.3358, 0.5101, 0.5298], ["N", 0.4953, 0.8333, 0.5304], ["N", 0.4935, 0.3458, 0.53], ["N", 0.6784, 0.6682, 0.5274], ["N", 0.8163, 0.0009, 0.5321], ["N", 0.6631, 0.1751, 0.5308], ["N", 0.8278, 0.4956, 0.5302], ["N", 0.0017, 0.8432, 0.5307], ["N", 0.0099, 0.333, 0.5309], ["Ga", 0.1691, 0.6701, 0.4909], ["Ga", 0.3352, 0.9987, 0.4916], ["Ga", 0.1636, 0.1657, 0.4914], ["Ga", 0.3343, 0.5015, 0.4921], ["Ga", 0.5002, 0.8341, 0.4924], ["Ga", 0.5014, 0.3372, 0.4914], ["Ga", 0.6679, 0.6672, 0.4909], ["Ga", 0.8299, 0.9994, 0.4932], ["Ga", 0.6657, 0.1669, 0.4928], ["Ga", 0.8296, 0.4997, 0.4911], ["Ga", 0.0, 0.8349, 0.4925], ["Ga", 0.0008, 0.3295, 0.4914], ["N", 0.0, 0.5, 0.4797], ["N", 0.1667, 0.8333, 0.4797], ["N", 0.0, 0.0, 0.4797], ["N", 0.1667, 0.3333, 0.4797], ["N", 0.3333, 0.6667, 0.4797], ["N", 0.3333, 0.1667, 0.4797], ["N", 0.5, 0.5, 0.4797], ["N", 0.6667, 0.8333, 0.4797], ["N", 0.5, 0.0, 0.4797], ["N", 0.6667, 0.3333, 0.4797], ["N", 0.8333, 0.6667, 0.4797], ["N", 0.8333, 0.1667, 0.4797], ["Ga", 0.0, 0.5, 0.4419], ["Ga", 0.1667, 0.8333, 0.4419], ["Ga", 0.0, 0.0, 0.4419], ["Ga", 0.1667, 0.3333, 0.4419], ["Ga", 0.3333, 0.6667, 0.4419], ["Ga", 0.3333, 0.1667, 0.4419], ["Ga", 0.5, 0.5, 0.4419], ["Ga", 0.6667, 0.8333, 0.4419], ["Ga", 0.5, 0.0, 0.4419], ["Ga", 0.6667, 0.3333, 0.4419], ["Ga", 0.8333, 0.6667, 0.4419], ["Ga", 0.8333, 0.1667, 0.4419], ["N", 0.1667, 0.6667, 0.4295], ["N", 0.3333, 1.0, 0.4295], ["N", 0.1667, 0.1667, 0.4295], ["N", 0.3333, 0.5, 0.4295], ["N", 0.5, 0.8333, 0.4295], ["N", 0.5, 0.3333, 0.4295], ["N", 0.6667, 0.6667, 0.4295], ["N", 0.8333, 1.0, 0.4295], ["N", 0.6667, 0.1667, 0.4295], ["N", 0.8333, 0.5, 0.4295], ["N", 0.0, 0.8333, 0.4295], ["N", 1.0, 0.3333, 0.4295], ["Ga", 0.1667, 0.6667, 0.3917], ["Ga", 0.3333, 1.0, 0.3917], ["Ga", 0.1667, 0.1667, 0.3917], ["Ga", 0.3333, 0.5, 0.3917], ["Ga", 0.5, 0.8333, 0.3917], ["Ga", 0.5, 0.3333, 0.3917], ["Ga", 0.6667, 0.6667, 0.3917], ["Ga", 0.8333, 1.0, 0.3917], ["Ga", 0.6667, 0.1667, 0.3917], ["Ga", 0.8333, 0.5, 0.3917], ["Ga", 0.0, 0.8333, 0.3917], ["Ga", 1.0, 0.3333, 0.3917], ["N", 0.0, 0.5, 0.3793], ["N", 0.1667, 0.8333, 0.3793], ["N", 0.0, 0.0, 0.3793], ["N", 0.1667, 0.3333, 0.3793], ["N", 0.3333, 0.6667, 0.3793], ["N", 0.3333, 0.1667, 0.3793], ["N", 0.5, 0.5, 0.3793], ["N", 0.6667, 0.8333, 0.3793], ["N", 0.5, 0.0, 0.3793], ["N", 0.6667, 0.3333, 0.3793], ["N", 0.8333, 0.6667, 0.3793], ["N", 0.8333, 0.1667, 0.3793], ["Ga", 0.0, 0.5, 0.3415], ["Ga", 0.1667, 0.8333, 0.3415], ["Ga", 0.0, 0.0, 0.3415], ["Ga", 0.1667, 0.3333, 0.3415], ["Ga", 0.3333, 0.6667, 0.3415], ["Ga", 0.3333, 0.1667, 0.3415], ["Ga", 0.5, 0.5, 0.3415], ["Ga", 0.6667, 0.8333, 0.3415], ["Ga", 0.5, 0.0, 0.3415], ["Ga", 0.6667, 0.3333, 0.3415], ["Ga", 0.8333, 0.6667, 0.3415], ["Ga", 0.8333, 0.1667, 0.3415], ["N", 0.1667, 0.6667, 0.3291], ["N", 0.3333, 1.0, 0.3291], ["N", 0.1667, 0.1667, 0.3291], ["N", 0.3333, 0.5, 0.3291], ["N", 0.5, 0.8333, 0.3291], ["N", 0.5, 0.3333, 0.3291], ["N", 0.6667, 0.6667, 0.3291], ["N", 0.8333, 1.0, 0.3291], ["N", 0.6667, 0.1667, 0.3291], ["N", 0.8333, 0.5, 0.3291], ["N", 0.0, 0.8333, 0.3291], ["N", 1.0, 0.3333, 0.3291], ["H", 0.3333, 1.0, 0.3094], ["H", 0.1667, 0.1667, 0.3094], ["H", 0.3333, 0.5, 0.3094], ["H", 0.5, 0.8333, 0.3094], ["H", 0.6667, 0.6667, 0.3094], ["H", 0.6667, 0.1667, 0.3094], ["H", 0.8333, 0.5, 0.3094], ["H", 0.0, 0.8333, 0.3094], ["H", 1.0, 0.3333, 0.3094], ["Ga", 0.0043, 0.5, 0.998], ["Ga", 0.1614, 0.8294, 0.0001], ["Ga", 0.0061, 0.0092, 0.9967], ["Ga", 0.1675, 0.3326, 0.0095], ["Ga", 0.3364, 0.6739, 0.9997], ["Ga", 0.342, 0.1628, 0.9984], ["Ga", 0.4951, 0.4938, 0.9946], ["Ga", 0.6724, 0.836, 0.9972], ["Ga", 0.4974, 0.0016, 0.0089], ["Ga", 0.6677, 0.3393, 0.9984], ["Ga", 0.8326, 0.6679, 0.0058], ["Ga", 0.8284, 0.1631, 0.9998], ["N", 0.167, 0.6654, 0.0122], ["N", 0.3261, 0.9929, 0.0144], ["N", 0.1755, 0.1677, 0.0126], ["N", 0.3354, 0.5051, 0.0116], ["N", 0.5048, 0.8356, 0.0127], ["N", 0.5008, 0.3357, 0.0116], ["N", 0.661, 0.6622, 0.011], ["N", 0.837, 0.0016, 0.0119], ["N", 0.6663, 0.1716, 0.0126], ["N", 0.839, 0.5019, 0.0118], ["N", 0.9988, 0.8386, 0.0121], ["N", 0.9965, 0.3308, 0.0123], ["Ga", 0.1667, 0.6665, 0.0499], ["Ga", 0.3304, 0.9994, 0.0517], ["Ga", 0.1675, 0.1632, 0.0508], ["Ga", 0.3374, 0.5035, 0.0506], ["Ga", 0.5011, 0.8316, 0.0509], ["Ga", 0.4999, 0.3342, 0.0492], ["Ga", 0.6639, 0.6657, 0.0498], ["Ga", 0.8341, 0.9995, 0.0494], ["Ga", 0.6689, 0.1698, 0.051], ["Ga", 0.834, 0.499, 0.0504], ["Ga", 0.001, 0.8356, 0.0505], ["Ga", 0.9971, 0.3333, 0.051], ["N", 0.0, 0.5, 0.0626], ["N", 0.1667, 0.8333, 0.0626], ["N", 0.0, 0.0, 0.0626], ["N", 0.1667, 0.3333, 0.0626], ["N", 0.3333, 0.6667, 0.0626], ["N", 0.3333, 0.1667, 0.0626], ["N", 0.5, 0.5, 0.0626], ["N", 0.6667, 0.8333, 0.0626], ["N", 0.5, 0.0, 0.0626], ["N", 0.6667, 0.3333, 0.0626], ["N", 0.8333, 0.6667, 0.0626], ["N", 0.8333, 0.1667, 0.0626], ["Ga", 0.0, 0.5, 0.1004], ["Ga", 0.1667, 0.8333, 0.1004], ["Ga", 0.0, 0.0, 0.1004], ["Ga", 0.1667, 0.3333, 0.1004], ["Ga", 0.3333, 0.6667, 0.1004], ["Ga", 0.3333, 0.1667, 0.1004], ["Ga", 0.5, 0.5, 0.1004], ["Ga", 0.6667, 0.8333, 0.1004], ["Ga", 0.5, 0.0, 0.1004], ["Ga", 0.6667, 0.3333, 0.1004], ["Ga", 0.8333, 0.6667, 0.1004], ["Ga", 0.8333, 0.1667, 0.1004], ["N", 0.1667, 0.6667, 0.1128], ["N", 0.3333, 1.0, 0.1128], ["N", 0.1667, 0.1667, 0.1128], ["N", 0.3333, 0.5, 0.1128], ["N", 0.5, 0.8333, 0.1128], ["N", 0.5, 0.3333, 0.1128], ["N", 0.6667, 0.6667, 0.1128], ["N", 0.8333, 1.0, 0.1128], ["N", 0.6667, 0.1667, 0.1128], ["N", 0.8333, 0.5, 0.1128], ["N", 0.0, 0.8333, 0.1128], ["N", 1.0, 0.3333, 0.1128], ["Ga", 0.1667, 0.6667, 0.1506], ["Ga", 0.3333, 1.0, 0.1506], ["Ga", 0.1667, 0.1667, 0.1506], ["Ga", 0.3333, 0.5, 0.1506], ["Ga", 0.5, 0.8333, 0.1506], ["Ga", 0.5, 0.3333, 0.1506], ["Ga", 0.6667, 0.6667, 0.1506], ["Ga", 0.8333, 1.0, 0.1506], ["Ga", 0.6667, 0.1667, 0.1506], ["Ga", 0.8333, 0.5, 0.1506], ["Ga", 0.0, 0.8333, 0.1506], ["Ga", 1.0, 0.3333, 0.1506], ["N", 0.0, 0.5, 0.163], ["N", 0.1667, 0.8333, 0.163], ["N", 0.0, 0.0, 0.163], ["N", 0.1667, 0.3333, 0.163], ["N", 0.3333, 0.6667, 0.163], ["N", 0.3333, 0.1667, 0.163], ["N", 0.5, 0.5, 0.163], ["N", 0.6667, 0.8333, 0.163], ["N", 0.5, 0.0, 0.163], ["N", 0.6667, 0.3333, 0.163], ["N", 0.8333, 0.6667, 0.163], ["N", 0.8333, 0.1667, 0.163], ["Ga", 0.0, 0.5, 0.2008], ["Ga", 0.1667, 0.8333, 0.2008], ["Ga", 0.0, 0.0, 0.2008], ["Ga", 0.1667, 0.3333, 0.2008], ["Ga", 0.3333, 0.6667, 0.2008], ["Ga", 0.3333, 0.1667, 0.2008], ["Ga", 0.5, 0.5, 0.2008], ["Ga", 0.6667, 0.8333, 0.2008], ["Ga", 0.5, 0.0, 0.2008], ["Ga", 0.6667, 0.3333, 0.2008], ["Ga", 0.8333, 0.6667, 0.2008], ["Ga", 0.8333, 0.1667, 0.2008], ["N", 0.1667, 0.6667, 0.2132], ["N", 0.3333, 1.0, 0.2132], ["N", 0.1667, 0.1667, 0.2132], ["N", 0.3333, 0.5, 0.2132], ["N", 0.5, 0.8333, 0.2132], ["N", 0.5, 0.3333, 0.2132], ["N", 0.6667, 0.6667, 0.2132], ["N", 0.8333, 1.0, 0.2132], ["N", 0.6667, 0.1667, 0.2132], ["N", 0.8333, 0.5, 0.2132], ["N", 0.0, 0.8333, 0.2132], ["N", 1.0, 0.3333, 0.2132], ["H", 0.3333, 1.0, 0.2329], ["H", 0.1667, 0.1667, 0.2329], ["H", 0.3333, 0.5, 0.2329], ["H", 0.5, 0.8333, 0.2329], ["H", 0.6667, 0.6667, 0.2329], ["H", 0.6667, 0.1667, 0.2329], ["H", 0.8333, 0.5, 0.2329], ["H", 0.0, 0.8333, 0.2329], ["H", 1.0, 0.3333, 0.2329], ["N", 0.4599, 0.4445, 0.6265], ["Sr", 0.6813, 0.0222, 0.8821], ["Lu", 0.119, 0.4543, 0.7032], ["O", 0.163, 0.9097, 0.7459], ["Lu", 0.1884, 0.0003, 0.9432], ["O", 0.1053, 0.3041, 0.8442], ["O", 0.7848, 0.7084, 0.7901], ["Lu", 0.812, 0.1173, 0.7196], ["O", 0.3059, 0.5289, 0.6779], ["O", 0.5779, 0.1924, 0.9156], ["Sr", 0.2009, 0.3365, 0.9481], ["O", 0.8115, 0.1027, 0.6302], ["N", 0.185, 0.6136, 0.7383], ["O", 0.6693, 0.2895, 0.6888], ["Lu", 0.6281, 0.0093, 0.7688], ["O", 0.3556, 0.9555, 0.6894], ["O", 0.4671, 0.164, 0.6269], ["O", 0.1523, 0.4711, 0.6233], ["O", 0.4378, 0.4508, 0.8107], ["Lu", 0.4839, 0.1595, 0.7122], ["Lu", 0.5714, 0.6492, 0.6505], ["O", 0.278, 0.664, 0.5776], ["N", 0.5938, 0.0586, 0.7285], ["N", 0.7983, 0.9467, 0.7414], ["Lu", 0.2552, 0.3374, 0.6575], ["O", 0.7081, 0.9635, 0.8368], ["Lu", 0.0103, 0.3968, 0.7613], ["O", 0.0277, 0.4915, 0.9629], ["O", 0.2047, 0.1488, 0.7808], ["Lu", 0.6815, 0.5516, 0.5995], ["O", 0.4984, 0.059, 0.7957], ["Sr", 0.012, 0.8724, 0.6027], ["N", 0.5419, 0.8053, 0.7861], ["N", 0.7714, 0.6565, 0.7293], ["Lu", 0.3428, 0.8513, 0.6003], ["O", 0.2749, 0.1996, 0.9164], ["Lu", 0.2719, 0.4723, 0.8249], ["O", 0.8927, 0.1493, 0.9098], ["O", 0.7606, 0.7347, 0.626], ["Lu", 0.5013, 0.9059, 0.8248], ["O", 0.9512, 0.0108, 0.5787], ["O", 0.1364, 0.8099, 0.965], ["N", 0.4528, 0.975, 0.7407], ["Lu", 0.8937, 0.6543, 0.6541], ["O", 0.4561, 0.9633, 0.861], ["Lu", 0.3487, 0.6505, 0.7658], ["O", 0.5849, 0.7359, 0.6875], ["Lu", 0.6809, 0.7373, 0.7592], ["N", 0.6999, 0.5644, 0.6748], ["Sr", 0.6738, 0.3277, 0.7772], ["Sr", 0.9548, 0.6997, 0.7627], ["Lu", 0.9389, 0.063, 0.6573], ["O", 0.79, 0.007, 0.6857], ["O", 0.1722, 0.1521, 0.6284], ["O", 0.8683, 0.6555, 0.5773], ["Sr", 0.3337, 0.7333, 0.8833], ["Sr", 0.9265, 0.1314, 0.8145], ["O", 0.9681, 0.8821, 0.6698], ["Lu", 0.8507, 0.0216, 0.9444], ["Sr", 0.6873, 0.8978, 0.6007], ["O", 0.1985, 0.5202, 0.9143], ["Lu", 0.3586, 0.3606, 0.7742], ["O", 0.2656, 0.8742, 0.917], ["O", 0.589, 0.3345, 0.5788], ["N", 0.3751, 0.1216, 0.9646], ["N", 0.673, 0.8427, 0.9615], ["N", 0.5369, 0.0052, 0.5823], ["Lu", 0.5091, 0.6829, 0.9417], ["Lu", 0.251, 0.8205, 0.7218], ["Sr", 0.5057, 0.9869, 0.9448], ["Sr", 0.4887, 0.4977, 0.7093], ["O", 0.1473, 0.7637, 0.6307], ["O", 0.85, 0.2723, 0.5777], ["N", 0.0518, 0.2651, 0.6732], ["Sr", 0.8304, 0.3293, 0.9348], ["Sr", 0.2368, 0.0067, 0.6577], ["Lu", 0.177, 0.6702, 0.9419], ["O", 0.384, 0.6789, 0.8391], ["Lu", 0.8109, 0.5003, 0.7089], ["O", 0.1919, 0.8748, 0.578], ["Lu", 0.6582, 0.2131, 0.6008], ["N", 0.4369, 0.7436, 0.6304], ["O", 0.6836, 0.365, 0.9635], ["Lu", 0.3641, 0.2534, 0.604], ["N", 0.0042, 0.5582, 0.6817], ["Sr", 0.116, 0.2897, 0.8893], ["O", 0.2542, 0.3449, 0.5781], ["O", 0.8243, 0.2148, 0.7822], ["Lu", 0.4978, 0.3029, 0.942], ["Lu", 0.3634, 0.5583, 0.5996], ["O", 0.5374, 0.8218, 0.9097], ["O", 0.2049, 0.4593, 0.7863], ["Lu", 0.7895, 0.809, 0.7004], ["Sr", 0.3806, 0.0864, 0.8877], ["O", 0.8615, 0.4559, 0.7484], ["Sr", 0.0224, 0.2298, 0.6005], ["N", 0.4566, 0.4723, 0.9584], ["N", 0.7798, 0.4493, 0.6266], ["Sr", 0.8713, 0.3215, 0.657], ["O", 0.8051, 0.1585, 0.9644], ["N", 0.0408, 0.0547, 0.9612], ["O", 0.4562, 0.5568, 0.7518], ["N", 0.5631, 0.6548, 0.5744], ["Lu", 0.3404, 0.0598, 0.7696], ["Lu", 0.2207, 0.6321, 0.6505], ["Sr", 0.0039, 0.5468, 0.5952], ["Sr", 0.0689, 0.0796, 0.7416], ["O", 0.3828, 0.2665, 0.6796], ["O", 0.3538, 0.7084, 0.9634], ["Sr", 0.5525, 0.9277, 0.6738], ["Lu", 0.5822, 0.3565, 0.6555], ["N", 0.0242, 0.2821, 0.7314], ["Sr", 0.6279, 0.6993, 0.8222], ["N", 0.4582, 0.2603, 0.7491]]}, "structure_after_r2scan": {"lattice_angstrom": [[9.567, 5.524, 0.0], [-9.567, 5.524, 0.0], [0.0, 0.0, 51.736]], "sites_fractional": [["Ga", 0.9981, 0.4941, 0.5335], ["Ga", 0.1713, 0.8413, 0.5434], ["Ga", 0.9876, 0.9999, 0.5437], ["Ga", 0.1867, 0.3356, 0.543], ["Ga", 0.3268, 0.6662, 0.5424], ["Ga", 0.3313, 0.1634, 0.5445], ["Ga", 0.5095, 0.5188, 0.5436], ["Ga", 0.6508, 0.8069, 0.5428], ["Ga", 0.5072, 0.9988, 0.5462], ["Ga", 0.6529, 0.3326, 0.5424], ["Ga", 0.8424, 0.6678, 0.5422], ["Ga", 0.8302, 0.176, 0.5446], ["N", 0.1616, 0.6687, 0.5295], ["N", 0.3412, 0.001, 0.5307], ["N", 0.161, 0.1607, 0.5305], ["N", 0.3369, 0.5063, 0.5296], ["N", 0.496, 0.8283, 0.5305], ["N", 0.4927, 0.3409, 0.5302], ["N", 0.6805, 0.6666, 0.5273], ["N", 0.8177, 0.9974, 0.532], ["N", 0.6644, 0.1713, 0.5307], ["N", 0.8289, 0.4936, 0.5296], ["N", 0.0035, 0.8395, 0.5307], ["N", 0.0095, 0.3305, 0.5306], ["Ga", 0.1691, 0.6702, 0.4914], ["Ga", 0.3356, 0.0012, 0.4931], ["Ga", 0.1663, 0.1651, 0.4928], ["Ga", 0.3342, 0.5008, 0.4923], ["Ga", 0.5002, 0.8339, 0.4928], ["Ga", 0.4978, 0.3343, 0.4927], ["Ga", 0.6679, 0.6667, 0.4911], ["Ga", 0.8303, 0.9989, 0.4935], ["Ga", 0.6655, 0.1665, 0.493], ["Ga", 0.8294, 0.4992, 0.4913], ["Ga", 0.0008, 0.8349, 0.4928], ["Ga", 0.0014, 0.329, 0.4918], ["N", 0.0, 0.5, 0.4797], ["N", 0.1667, 0.8333, 0.4797], ["N", 0.0, 0.0, 0.4797], ["N", 0.1667, 0.3333, 0.4797], ["N", 0.3333, 0.6667, 0.4797], ["N", 0.3333, 0.1667, 0.4797], ["N", 0.5, 0.5, 0.4797], ["N", 0.6667, 0.8333, 0.4797], ["N", 0.5, 0.0, 0.4797], ["N", 0.6667, 0.3333, 0.4797], ["N", 0.8333, 0.6667, 0.4797], ["N", 0.8333, 0.1667, 0.4797], ["Ga", 0.0, 0.5, 0.4419], ["Ga", 0.1667, 0.8333, 0.4419], ["Ga", 0.0, 0.0, 0.4419], ["Ga", 0.1667, 0.3333, 0.4419], ["Ga", 0.3333, 0.6667, 0.4419], ["Ga", 0.3333, 0.1667, 0.4419], ["Ga", 0.5, 0.5, 0.4419], ["Ga", 0.6667, 0.8333, 0.4419], ["Ga", 0.5, 0.0, 0.4419], ["Ga", 0.6667, 0.3333, 0.4419], ["Ga", 0.8333, 0.6667, 0.4419], ["Ga", 0.8333, 0.1667, 0.4419], ["N", 0.1667, 0.6667, 0.4295], ["N", 0.3333, 1.0, 0.4295], ["N", 0.1667, 0.1667, 0.4295], ["N", 0.3333, 0.5, 0.4295], ["N", 0.5, 0.8333, 0.4295], ["N", 0.5, 0.3333, 0.4295], ["N", 0.6667, 0.6667, 0.4295], ["N", 0.8333, 1.0, 0.4295], ["N", 0.6667, 0.1667, 0.4295], ["N", 0.8333, 0.5, 0.4295], ["N", 0.0, 0.8333, 0.4295], ["N", 1.0, 0.3333, 0.4295], ["Ga", 0.1667, 0.6667, 0.3917], ["Ga", 0.3333, 1.0, 0.3917], ["Ga", 0.1667, 0.1667, 0.3917], ["Ga", 0.3333, 0.5, 0.3917], ["Ga", 0.5, 0.8333, 0.3917], ["Ga", 0.5, 0.3333, 0.3917], ["Ga", 0.6667, 0.6667, 0.3917], ["Ga", 0.8333, 1.0, 0.3917], ["Ga", 0.6667, 0.1667, 0.3917], ["Ga", 0.8333, 0.5, 0.3917], ["Ga", 0.0, 0.8333, 0.3917], ["Ga", 1.0, 0.3333, 0.3917], ["N", 0.0, 0.5, 0.3793], ["N", 0.1667, 0.8333, 0.3793], ["N", 0.0, 0.0, 0.3793], ["N", 0.1667, 0.3333, 0.3793], ["N", 0.3333, 0.6667, 0.3793], ["N", 0.3333, 0.1667, 0.3793], ["N", 0.5, 0.5, 0.3793], ["N", 0.6667, 0.8333, 0.3793], ["N", 0.5, 0.0, 0.3793], ["N", 0.6667, 0.3333, 0.3793], ["N", 0.8333, 0.6667, 0.3793], ["N", 0.8333, 0.1667, 0.3793], ["Ga", 0.0, 0.5, 0.3415], ["Ga", 0.1667, 0.8333, 0.3415], ["Ga", 0.0, 0.0, 0.3415], ["Ga", 0.1667, 0.3333, 0.3415], ["Ga", 0.3333, 0.6667, 0.3415], ["Ga", 0.3333, 0.1667, 0.3415], ["Ga", 0.5, 0.5, 0.3415], ["Ga", 0.6667, 0.8333, 0.3415], ["Ga", 0.5, 0.0, 0.3415], ["Ga", 0.6667, 0.3333, 0.3415], ["Ga", 0.8333, 0.6667, 0.3415], ["Ga", 0.8333, 0.1667, 0.3415], ["N", 0.1667, 0.6667, 0.3291], ["N", 0.3333, 1.0, 0.3291], ["N", 0.1667, 0.1667, 0.3291], ["N", 0.3333, 0.5, 0.3291], ["N", 0.5, 0.8333, 0.3291], ["N", 0.5, 0.3333, 0.3291], ["N", 0.6667, 0.6667, 0.3291], ["N", 0.8333, 1.0, 0.3291], ["N", 0.6667, 0.1667, 0.3291], ["N", 0.8333, 0.5, 0.3291], ["N", 0.0, 0.8333, 0.3291], ["N", 1.0, 0.3333, 0.3291], ["H", 0.3333, 1.0, 0.3094], ["H", 0.1667, 0.1667, 0.3094], ["H", 0.3333, 0.5, 0.3094], ["H", 0.5, 0.8333, 0.3094], ["H", 0.6667, 0.6667, 0.3094], ["H", 0.6667, 0.1667, 0.3094], ["H", 0.8333, 0.5, 0.3094], ["H", 0.0, 0.8333, 0.3094], ["H", 1.0, 0.3333, 0.3094], ["Ga", 0.0037, 0.4988, 0.9979], ["Ga", 0.1616, 0.8274, 0.9999], ["Ga", 0.0074, 0.0075, 0.9965], ["Ga", 0.1673, 0.3318, 0.0073], ["Ga", 0.337, 0.6724, 0.9995], ["Ga", 0.3422, 0.1599, 0.9982], ["Ga", 0.4946, 0.4905, 0.9945], ["Ga", 0.6718, 0.8344, 0.9974], ["Ga", 0.4955, 0.0028, 0.005], ["Ga", 0.6687, 0.3375, 0.998], ["Ga", 0.8324, 0.6669, 0.0048], ["Ga", 0.8288, 0.1618, 0.9995], ["N", 0.1673, 0.6636, 0.0121], ["N", 0.3247, 0.9907, 0.0145], ["N", 0.176, 0.167, 0.0124], ["N", 0.3361, 0.5042, 0.0116], ["N", 0.5043, 0.8363, 0.0121], ["N", 0.5017, 0.3333, 0.0116], ["N", 0.6608, 0.6604, 0.0111], ["N", 0.8377, 0.0005, 0.0119], ["N", 0.6665, 0.1702, 0.0123], ["N", 0.8388, 0.5013, 0.0117], ["N", 0.9989, 0.8365, 0.012], ["N", 0.9964, 0.33, 0.0123], ["Ga", 0.1668, 0.6663, 0.0497], ["Ga", 0.3313, 0.9991, 0.0513], ["Ga", 0.1679, 0.1639, 0.0503], ["Ga", 0.3367, 0.5029, 0.0501], ["Ga", 0.5011, 0.833, 0.0502], ["Ga", 0.5, 0.3338, 0.0491], ["Ga", 0.6639, 0.6655, 0.0495], ["Ga", 0.8342, 0.9996, 0.0493], ["Ga", 0.6676, 0.1685, 0.0504], ["Ga", 0.8339, 0.4989, 0.0501], ["Ga", 0.001, 0.8354, 0.0501], ["Ga", 0.9976, 0.333, 0.0506], ["N", 0.0, 0.5, 0.0626], ["N", 0.1667, 0.8333, 0.0626], ["N", 0.0, 0.0, 0.0626], ["N", 0.1667, 0.3333, 0.0626], ["N", 0.3333, 0.6667, 0.0626], ["N", 0.3333, 0.1667, 0.0626], ["N", 0.5, 0.5, 0.0626], ["N", 0.6667, 0.8333, 0.0626], ["N", 0.5, 0.0, 0.0626], ["N", 0.6667, 0.3333, 0.0626], ["N", 0.8333, 0.6667, 0.0626], ["N", 0.8333, 0.1667, 0.0626], ["Ga", 0.0, 0.5, 0.1004], ["Ga", 0.1667, 0.8333, 0.1004], ["Ga", 0.0, 0.0, 0.1004], ["Ga", 0.1667, 0.3333, 0.1004], ["Ga", 0.3333, 0.6667, 0.1004], ["Ga", 0.3333, 0.1667, 0.1004], ["Ga", 0.5, 0.5, 0.1004], ["Ga", 0.6667, 0.8333, 0.1004], ["Ga", 0.5, 0.0, 0.1004], ["Ga", 0.6667, 0.3333, 0.1004], ["Ga", 0.8333, 0.6667, 0.1004], ["Ga", 0.8333, 0.1667, 0.1004], ["N", 0.1667, 0.6667, 0.1128], ["N", 0.3333, 1.0, 0.1128], ["N", 0.1667, 0.1667, 0.1128], ["N", 0.3333, 0.5, 0.1128], ["N", 0.5, 0.8333, 0.1128], ["N", 0.5, 0.3333, 0.1128], ["N", 0.6667, 0.6667, 0.1128], ["N", 0.8333, 1.0, 0.1128], ["N", 0.6667, 0.1667, 0.1128], ["N", 0.8333, 0.5, 0.1128], ["N", 0.0, 0.8333, 0.1128], ["N", 1.0, 0.3333, 0.1128], ["Ga", 0.1667, 0.6667, 0.1506], ["Ga", 0.3333, 1.0, 0.1506], ["Ga", 0.1667, 0.1667, 0.1506], ["Ga", 0.3333, 0.5, 0.1506], ["Ga", 0.5, 0.8333, 0.1506], ["Ga", 0.5, 0.3333, 0.1506], ["Ga", 0.6667, 0.6667, 0.1506], ["Ga", 0.8333, 1.0, 0.1506], ["Ga", 0.6667, 0.1667, 0.1506], ["Ga", 0.8333, 0.5, 0.1506], ["Ga", 0.0, 0.8333, 0.1506], ["Ga", 1.0, 0.3333, 0.1506], ["N", 0.0, 0.5, 0.163], ["N", 0.1667, 0.8333, 0.163], ["N", 0.0, 0.0, 0.163], ["N", 0.1667, 0.3333, 0.163], ["N", 0.3333, 0.6667, 0.163], ["N", 0.3333, 0.1667, 0.163], ["N", 0.5, 0.5, 0.163], ["N", 0.6667, 0.8333, 0.163], ["N", 0.5, 0.0, 0.163], ["N", 0.6667, 0.3333, 0.163], ["N", 0.8333, 0.6667, 0.163], ["N", 0.8333, 0.1667, 0.163], ["Ga", 0.0, 0.5, 0.2008], ["Ga", 0.1667, 0.8333, 0.2008], ["Ga", 0.0, 0.0, 0.2008], ["Ga", 0.1667, 0.3333, 0.2008], ["Ga", 0.3333, 0.6667, 0.2008], ["Ga", 0.3333, 0.1667, 0.2008], ["Ga", 0.5, 0.5, 0.2008], ["Ga", 0.6667, 0.8333, 0.2008], ["Ga", 0.5, 0.0, 0.2008], ["Ga", 0.6667, 0.3333, 0.2008], ["Ga", 0.8333, 0.6667, 0.2008], ["Ga", 0.8333, 0.1667, 0.2008], ["N", 0.1667, 0.6667, 0.2132], ["N", 0.3333, 1.0, 0.2132], ["N", 0.1667, 0.1667, 0.2132], ["N", 0.3333, 0.5, 0.2132], ["N", 0.5, 0.8333, 0.2132], ["N", 0.5, 0.3333, 0.2132], ["N", 0.6667, 0.6667, 0.2132], ["N", 0.8333, 1.0, 0.2132], ["N", 0.6667, 0.1667, 0.2132], ["N", 0.8333, 0.5, 0.2132], ["N", 0.0, 0.8333, 0.2132], ["N", 1.0, 0.3333, 0.2132], ["H", 0.3333, 1.0, 0.2329], ["H", 0.1667, 0.1667, 0.2329], ["H", 0.3333, 0.5, 0.2329], ["H", 0.5, 0.8333, 0.2329], ["H", 0.6667, 0.6667, 0.2329], ["H", 0.6667, 0.1667, 0.2329], ["H", 0.8333, 0.5, 0.2329], ["H", 0.0, 0.8333, 0.2329], ["H", 1.0, 0.3333, 0.2329], ["N", 0.4637, 0.4333, 0.6262], ["Sr", 0.6861, 0.9995, 0.8804], ["Lu", 0.1239, 0.4317, 0.7034], ["O", 0.1697, 0.883, 0.7477], ["Lu", 0.193, 0.9945, 0.9427], ["O", 0.1066, 0.285, 0.8436], ["O", 0.7901, 0.6737, 0.7901], ["Lu", 0.8258, 0.0932, 0.7194], ["O", 0.3066, 0.5102, 0.6777], ["O", 0.578, 0.1861, 0.9152], ["Sr", 0.2021, 0.3287, 0.9464], ["O", 0.8259, 0.0854, 0.6307], ["N", 0.188, 0.5896, 0.7383], ["O", 0.6731, 0.2728, 0.6882], ["Lu", 0.6413, 0.9814, 0.7674], ["O", 0.3566, 0.9381, 0.69], ["O", 0.4707, 0.1553, 0.6258], ["O", 0.1536, 0.4558, 0.6235], ["O", 0.4418, 0.4234, 0.8122], ["Lu", 0.4908, 0.1375, 0.7122], ["Lu", 0.5767, 0.633, 0.6505], ["O", 0.2843, 0.6546, 0.5777], ["N", 0.6032, 0.0365, 0.7273], ["N", 0.8047, 0.9296, 0.7443], ["Lu", 0.259, 0.3197, 0.6578], ["O", 0.7164, 0.9396, 0.8369], ["Lu", 0.0206, 0.3733, 0.7614], ["O", 0.0243, 0.4892, 0.9628], ["O", 0.213, 0.1243, 0.782], ["Lu", 0.6843, 0.5415, 0.5997], ["O", 0.5109, 0.0376, 0.7958], ["Sr", 0.0118, 0.8625, 0.6031], ["N", 0.5496, 0.7803, 0.787], ["N", 0.7881, 0.6389, 0.7294], ["Lu", 0.349, 0.84, 0.6007], ["O", 0.2807, 0.191, 0.9166], ["Lu", 0.2779, 0.4522, 0.8247], ["O", 0.891, 0.1379, 0.9096], ["O", 0.7589, 0.7252, 0.6254], ["Lu", 0.5105, 0.8835, 0.8235], ["O", 0.9496, 0.9981, 0.5785], ["O", 0.1379, 0.8052, 0.9649], ["N", 0.4604, 0.9438, 0.7401], ["Lu", 0.9135, 0.6342, 0.6543], ["O", 0.4637, 0.9471, 0.8607], ["Lu", 0.36, 0.6309, 0.7648], ["O", 0.5842, 0.7046, 0.6895], ["Lu", 0.6935, 0.7129, 0.7587], ["N", 0.7109, 0.5521, 0.6744], ["Sr", 0.6834, 0.2998, 0.777], ["Sr", 0.9635, 0.6672, 0.7627], ["Lu", 0.9462, 0.0396, 0.6575], ["O", 0.7958, 0.971, 0.6863], ["O", 0.1739, 0.135, 0.6281], ["O", 0.8692, 0.6483, 0.5771], ["Sr", 0.3346, 0.7193, 0.8823], ["Sr", 0.9347, 0.1054, 0.8132], ["O", 0.9807, 0.8596, 0.6684], ["Lu", 0.8521, 0.0136, 0.9444], ["Sr", 0.6897, 0.8881, 0.6018], ["O", 0.1894, 0.5089, 0.914], ["Lu", 0.3664, 0.3364, 0.7748], ["O", 0.2681, 0.8669, 0.9166], ["O", 0.604, 0.3351, 0.5779], ["N", 0.3803, 0.1134, 0.9651], ["N", 0.6742, 0.8356, 0.9617], ["N", 0.5395, 0.9945, 0.5821], ["Lu", 0.5099, 0.6738, 0.9421], ["Lu", 0.2542, 0.7978, 0.7223], ["Sr", 0.5065, 0.9758, 0.9421], ["Sr", 0.4938, 0.4726, 0.7093], ["O", 0.1375, 0.7377, 0.6315], ["O", 0.8528, 0.2601, 0.5776], ["N", 0.0555, 0.2401, 0.6743], ["Sr", 0.832, 0.3221, 0.9343], ["Sr", 0.2455, 0.9924, 0.6574], ["Lu", 0.1765, 0.663, 0.9414], ["O", 0.3871, 0.658, 0.8397], ["Lu", 0.8182, 0.4763, 0.7085], ["O", 0.1853, 0.8463, 0.5789], ["Lu", 0.6608, 0.2101, 0.6001], ["N", 0.4373, 0.7302, 0.6307], ["O", 0.6846, 0.3597, 0.9632], ["Lu", 0.3618, 0.2368, 0.6034], ["N", 0.0082, 0.5345, 0.6816], ["Sr", 0.1117, 0.2778, 0.8882], ["O", 0.2505, 0.3432, 0.5779], ["O", 0.8346, 0.1931, 0.7828], ["Lu", 0.4981, 0.2944, 0.9415], ["Lu", 0.367, 0.5459, 0.6], ["O", 0.5357, 0.8078, 0.9098], ["O", 0.2166, 0.4405, 0.786], ["Lu", 0.7955, 0.773, 0.6978], ["Sr", 0.3866, 0.0763, 0.8859], ["O", 0.867, 0.4255, 0.7473], ["Sr", 0.0243, 0.2173, 0.6008], ["N", 0.4542, 0.4629, 0.9585], ["N", 0.7834, 0.4304, 0.6261], ["Sr", 0.8761, 0.2983, 0.6564], ["O", 0.8097, 0.1529, 0.9642], ["N", 0.0442, 0.0496, 0.961], ["O", 0.4681, 0.5337, 0.7521], ["N", 0.5651, 0.6429, 0.5743], ["Lu", 0.3503, 0.034, 0.7701], ["Lu", 0.2264, 0.6154, 0.6506], ["Sr", 0.0123, 0.542, 0.5954], ["Sr", 0.0765, 0.0519, 0.7428], ["O", 0.389, 0.2511, 0.6792], ["O", 0.3534, 0.6998, 0.9631], ["Sr", 0.5508, 0.8934, 0.6797], ["Lu", 0.5901, 0.3427, 0.6551], ["N", 0.0381, 0.2564, 0.7324], ["Sr", 0.6339, 0.6723, 0.8211], ["N", 0.463, 0.232, 0.7498]]}, "definitions": "The barrier for holes is the channel's valence edge less the insulator's, and that for electrons is the insulator's conduction edge less the channel's. By our own rule, the glass's valence edge passes over one filled level for every 20 anions, which in oxides usually puts it 0.2 to 0.7 eV under the highest, and with nitrogen can put it further. Its conduction edge passes over up to as many empty levels that are spread over fewer than ten atoms.", "notes_on_the_results": {"caveats": ["Half or more of this design's stacks partly crystallised, so its mean barriers aren't those of a wholly amorphous insulator."]}, "run_times": ["r²SCAN and HSE06 on the channel's crystal (4 atoms): 11 s on 16 vCPUs (Intel Xeon).", "melt, quench and vibrations of the glass with PET-MAD, 6 runs (100 atoms): 1,639 to 1,878 s each on 4 vCPUs (AMD EPYC).", "r²SCAN relaxation of the glass in the DFT code, 6 runs (100 atoms): 464 to 709 s each on 16 vCPUs (AMD EPYC, Intel Xeon).", "levels of the glass in the DFT code, once with HSE06 and twice with dielectric-dependent PBE0, 6 runs (100 atoms): 553 to 1,160 s each on 16 vCPUs (AMD EPYC, Intel Xeon).", "melt and quench of the insulator on the channel with PET-MAD, 10 runs (282 atoms): 758 to 1,729 s each on 16 vCPUs (AMD EPYC, Intel Xeon).", "r²SCAN relaxation of the stack in the DFT code, 10 runs (372 atoms): 607 to 1,514 s each on 16 vCPUs (AMD EPYC, Intel Xeon)."]}